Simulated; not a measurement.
{"formula": "NaBaTbWO6", "space_group": "F-43m", "property": "band gap", "method": {"name": "HSE06, without phonons or spin–orbit coupling, but for the values that name the coupling", "program": "our DFT code", "known_error": "In our tests on 25 oxides of early transition metals to which it gave 2 to 4 eV, HSE06 missed the measured gap, mostly an edge of absorption, by 0.4 eV on average, and was usually too wide."}, "notes": ["Real 4f levels can lie within the gap, and absorb light below it.", "The remaining notes are on the crystal's structure and ground state.", "Tb is calculated as trivalent, with its 4f electrons held in the core, so their moment and levels are left out. Its PAW file is pslibrary's, regenerated with an added f projector that was set by agreement with VASP.", "The ground state's values with spin–orbit coupling are our DFT code's without it, plus the changes that VASP finds in r²SCAN, since our DFT code can't add it with our PAW files that hold 4f electrons in the core."], "structure": {"cell": {"a": 8.328}, "sites": [["Na", "4a", 0, 0, 0], ["Ba", "4b", 0.5, 0.5, 0.5], ["Tb", "4c", 0.25, 0.25, 0.25], ["W", "4d", 0.75, 0.75, 0.75], ["O", "24g", 0.5193, 0.25, 0.25]], "relaxed_in": "r²SCAN", "starting_structure": "a calculated one from the Materials Project"}, "values": {"band_gap_eV": 3.91, "gap_type": "indirect, but nearly direct", "valence_top_at": "Γ", "conduction_bottom_at": "X", "least_direct_gap_eV": 3.94, "least_direct_gap_at": "X", "band_gap_with_spin_orbit_eV": 3.87, "least_direct_gap_with_spin_orbit_eV": 3.88}, "ground_state": {"method": "r²SCAN", "program": "our DFT code", "energy_above_hull_meV_per_atom": 41, "band_gap_eV": 2.94, "band_gap_with_spin_orbit_eV": 2.9, "magnetic_order_without_4f_moments": "none"}, "notes_on_the_results": {"notes": ["The gap with spin–orbit coupling is HSE06's, less the 0.04 eV that the coupling takes from the gap in VASP's r²SCAN on this structure. That is only an estimate. The least direct gap with it is estimated in the same way. The coupling can't be added in our DFT code, since our PAW files with 4f electrons in the core are only scalar-relativistic.", "The remaining notes are on the crystal's structure and ground state.", "Tb's filled 4f level can really lie above the anions' bands, and narrow the gap greatly. Tb₂O₃'s measured optical gap is 3.8 eV (quoted by Gillen et al., arXiv:1208.0503), while in our test HSE06 gave 5.1 with Tb's 4f shell frozen."]}, "run_times": {"this_property": ["Our DFT code, HSE06 single point (10 atoms, 4×4×4 k-mesh): 12 s on 16 vCPUs (AMD EPYC)."]}}